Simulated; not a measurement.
{"formula": "Ca3ZnMnO6", "space_group": "R-3c", "property": "altermagnetism and spin splitting", "method": {"name": "r²SCAN+U (U = 1.7 eV on Mn)", "program": "dft", "known_error": "Its classing of a given order agreed with a second analysis for all 137 antiferromagnets in our tests, and r²SCAN overstated the largest splitting by 40% in the one metal that we set against photoemission (Yang et al., arXiv:2405.12575)."}, "notes": ["A mean splitting is over a k-mesh with points where symmetry allows no splitting, which in our tests made it typically 5% too low, and can hide most of a small one.", "The search can miss an order that alternates from cell to cell, which would be no altermagnet. In our tests on 166 altermagnets that such a search had put below all other sorts of order, a missed one cut that lead by over 25% in a quarter of them, and lay below the altermagnet in two.", "The remaining notes are on the crystal's structure and ground state.", "In our tests on oxides, the gap in r²SCAN with a U missed measured ones by 0.5 eV on average, and was about as often too wide as too narrow.", "r²SCAN+U can choose the wrong magnetic order, or give one to a crystal that really has none."], "structure": {"cell": {"a": 9.116, "c": 10.588}, "sites": [["Ca", "18e", 0.3624, 0, 0.25], ["Zn", "6a", 0, 0, 0.25], ["Mn", "6b", 0, 0, 0], ["O", "36f", 0.0248, 0.1787, 0.3924]], "relaxed_in": "r²SCAN+U (U = 1.7 eV on Mn)", "starting_structure": "a calculated one from the Materials Project"}, "values": {"is_altermagnet": true, "largest_spin_moment_within_a_sphere_μB": 2.58, "wave_type": "g", "mean_splitting_in_the_top_1_eV_of_filled_states_eV": 0.015, "mean_splitting_in_the_bottom_1_eV_of_empty_states_eV": 0.005, "largest_splitting_in_those_filled_states_eV": 0.094, "is_clearly_below_other_sorts_of_order": true, "best_other_order_less_best_altermagnet_meV_per_magnetic_atom": 1.5}, "measured": ["Measured: ordered moment 2.43 μB (for Mn, neutron powder diffraction).", "Measured: ordered moment 2.36 μB (for Mn, at 5 K, by neutron diffraction, on a powder)."], "ground_state": {"method": "r²SCAN+U", "program": "dft", "energy_above_hull_meV_per_atom": 0, "magnetic_order": "antiferromagnetic"}, "notes_on_the_results": {"notes": ["In the calculated order, spins are opposed in all of the Mn–Mn pairs at 5.29 Å and in all at 5.55 Å. The real crystal's pattern can be another.", "It is an altermagnet, of g-wave type. No translation or inversion takes one spin's atoms to the other's, but a twofold rotation does. So the two spins' bands are split, with a sign that changes across four surfaces through Γ. Of the orders that were searched, the best that isn't an altermagnet lies 1.5 meV per Mn higher. That compares the best order of each sort on the structure and k-points of the search's rougher runs, and so leaves out what each gains by relaxing. Some planes of its magnetic atoms lie 4.6 Å apart, and with the spins reversed in every other period across those it would be no altermagnet. With no atom moved, that order lies 1.5 meV per Mn higher. The energy that is given for the best other order counts that one too.", "The splittings leave out spin–orbit coupling, and are between each band and the same band of the other spin at its k-point. The largest splitting found in the top 1 eV of the filled states is 0.094 eV, between −0.73 and −0.64 eV from the valence top, at a point near k = (0.5, 0.13, 0). Bands are paired in order of energy, which understates a splitting where they cross. Here k is in the reciprocal axes of the conventional cell."]}, "run_times": {"this_property": ["r²SCAN+U single point (22 atoms, 4×4×4 k-mesh, spin-polarised): 28 s on 4 vCPUs (AMD EPYC).", "r²SCAN+U single point (44 atoms, 32 k-points, spin-polarised): 42 s on 16 vCPUs (Intel Xeon).", "Together these used 13 vCPU-minutes."]}}